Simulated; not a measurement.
{"film": "amorphous In–Al–Zn oxide (In:Al:Zn = 3:1:2)", "defect": "an oxygen vacancy", "series": "Oxygen vacancies in amorphous In–Al–Zn oxide (In:Al:Zn = 3:1:2), from site to site", "method": "Plane-wave PAW DFT in our DFT code, at the one k-point (¼, ¼, ¼) and at the film's own fixed lattice. r²SCAN found the structures, with the middle of a smooth cutoff at 330 eV in the searches and then at 540 eV. HSE06, DD-PBE0 and HISS are single points at those structures, at 510 eV. DD-PBE0 has 1/ε∞ = 0.274 of exact exchange, by the film's calculated ε∞, and HISS is a double range-separated hybrid. An even number of electrons was relaxed without spin, and then tested for a lower magnetic state in r²SCAN, but in the hybrids only at saddles with a narrow gap. \"HSE06, relaxed\" is no single point, but has each structure converged again in HSE06. At each charge DFT relaxed starting structures about the site, and for a full shell that stayed there a learned potential proposed more. The lowest form at the site was taken, which needn't be the lowest in the cell. Where hops were searched, it then settled, step by step, into any lower minimum that it reaches with its electrons kept, either over less than 0.2 eV or, if that minimum is no hop away, by a way no higher than its lowest hop. Values are for the settled form unless they say otherwise. A vacancy lies at that O site of the perfect film which is left over when all O are matched to those by the least movement, so it can move while trapped electrons stay on some of the same metals. An ionised one often settles at another site, and its main level then includes that move. Annealing, which wasn't done, would let an ionised one find lower sites and the glass close up further about it, and so raise its levels. Where no other start held two electrons, some moved metals or an O by 1 to 3 Å to make room for them, and how fast such a form arises is unknown. A formation energy has the Fermi level at the conduction edge, counts O from ½O₂ and H from ½H₂ at rest, and has Kumagai and Oba's correction for a charge's images. A level (q/q′) is the Fermi level at which those charges tie. Levels are counted from the same method's conduction edge in the perfect cell, with its atoms at rest, so a negative one is in the gap and a positive one in the band. That edge is at Γ, from a 2×2×2 mesh. Electrons that spread over more than a quarter of the atoms are the band's, and give no value. Atoms' shares and charges, lengths and harmonic wavenumbers are r²SCAN's. A free energy adds the ideal gas and three modes for each atom that comes or goes, and no other change in the film's vibrations or edges. To see whether the glass itself had relaxed, each full shell's form was undone, with any missing O put back in the best of up to 25 holes. A form one hop away wasn't, and may include such a gain. It's the end of one of the lowest few hops, and others may end lower. A metal counts as bonded to O and to H within 2.65 and 2.45 Å for In, 2.35 and 2.2 Å for Al and 2.5 and 2.25 Å for Zn. A bond to O is broken or made if it passes that by 0.15 Å on both sides. Coordinates are in Å from the O, the vacant site, the H or the middle of two H.", "film's_making": "The film is modelled by 6 cubic and periodic cells of 154 atoms, with no surface and no hydrogen of their own. They're fully oxidised (In at +3, Al at +3, Zn at +2), so no cation dopes them, and they have no carriers. A learned potential cooled each from a melt, at 30 K/ps from 1,900 to 700 K, at no pressure. Its cations began mixed at random, and cells so small can't show whether they would separate. r²SCAN relaxed the cells to zero pressure, though a cube keeps a shear stress, mostly of 1 to 2 GPa, and aged them: it put a vacancy (neutral, and +2) or a proton at each O, or a hydride beside each metal atom, relaxed, undid that and relaxed again, and kept forms that were over 0.04 eV lower with no O–O or metal–metal bond. A wider search can still find lower ones. A sputtered or ALD film isn't made so, and its structure may differ.", "known_errors": "A random sample of defects was repeated, across some tens of amorphous oxides of In or Sn with various other cations. At the same structures, 34 r²SCAN levels differed in VASP by 0.03 eV, and 70 formation energies by 0.05 (root mean squares; 2 and 4% of the gap). From each method's conduction edge, 136 levels lay on average 0.53 eV higher in r²SCAN than in the RPA with G₀W₀'s edge, and 0.38 higher in HSE06 (20 and 14% of G₀W₀'s gap). DD-PBE0's and HISS's differed from the RPA's by 2 and 4% of it (root mean squares), though their gaps are 19 and 23% wider. None of those was a one-electron level, or that of a hydroxyl's own search. The following tests are of the same methods in amorphous In–Ga–Zn oxides, and not in this film. At 34 sites r²SCAN's search was repeated with twice the effort and another seed. Of their 60 forms, 49 kept their energy within 0.05 eV. Seven came out lower, by up to 0.4 eV (about 30% of r²SCAN's gap), and four higher, by up to 0.75. Forms in five compositions were relaxed again in cells eight times as large, in r²SCAN at the lower cutoff and with no new search. Some bare vacancies then gave their electrons to the band, and fell by 0.4 to 1.5 eV (30% of r²SCAN's gap or more), so the small cell can hold forms that a film wouldn't. They were all three neutral ones whose filled level lay within 0.3 eV of the conduction edge, three of 13 from there to 0.7, and seven of nine at +1 within 0.6, but none of 13 deeper forms. With electrons kept at the defect, 39 levels moved by 0.05 eV (root mean square; 4% of that gap), and 81 formation energies by 0.06, but 20 others, in which more than five atoms move over 0.5 Å, by 0.18 (15%). Where the ionised vacancy barely stays at its site, how far it settles depends on the search. ", "lab_check": "Nothing that this method gives for defects in this film has been checked against measurements. Against six measured amorphous oxides with Sn or Mg, HSE06's gaps were on average 31% too narrow, and HISS's and DD-PBE0's 12 and 15% off (root mean squares). What follows is of the same method in oxides of In, Ga and Zn alone. We found no measured thermodynamic level or formation energy of this defect in an amorphous film, so those and their trends with composition are unchecked. In crystalline ZnO, each method makes the vacancy deep, with no stable +1 charge, as is observed. Its filled level's depth there was 32% (1.0 eV) less than its absorption peak's energy in HSE06, which misses our bar of 0.8 eV, and 9 to 11% less in DD-PBE0 and HISS. With no bar set, 53 neutral vacancies' filled levels in amorphous InGaZnO₄ were compared with the mean optical depths of states in two sorts of transistor, which were put down to vacancies only by comparison with DFT. On average HSE06's were 17 and 31% too shallow, DD-PBE0's 36 and 13% too deep, and HISS's within 15%. HSE06's gap of amorphous InGaZnO₄ is 21% under measured ones, and DD-PBE0's and HISS's are 8 to 9% over.", "cell": {"atoms": "In33 Al11 Zn22 O88", "side_Å": 12.54, "film's_density_g/cm³": 5.88}, "site": "cell 2, site 101 (In3Al), an O that was chosen at random, apart from its cell's others", "that_O_in_the_perfect_film": {"its_metals_(and_how_many_O_each_has)": "Al at 1.92 Å (5 O), In at 2.13 Å (5 O), In at 2.14 Å (6 O), In at 2.55 Å (6 O)", "Bader_charge_e": -1.42, "electron's_potential_energy_over_the_mean_at_O_eV": 0.45, "atoms_within_3.5_Å_xyz": "O 0.00 0.00 0.00; Al -1.81 0.27 -0.55; In 0.75 1.42 1.40; In -0.10 -2.12 0.30; In 2.36 -0.74 -0.63; O -1.18 1.35 -1.89; O -2.00 -1.56 -0.73; O -2.21 1.08 1.11; O 1.78 -1.68 1.39; O 2.61 1.11 0.40; Zn -1.60 -0.01 2.57; O -0.14 3.04 0.37; O -1.20 -1.91 2.10; O 1.32 -2.42 -1.43; O 0.28 0.43 3.12; Al -0.61 2.93 -1.34"}, "cell's_gap_eV": {"r²SCAN": 1.33, "HSE06": 2.41, "DD-PBE0": 3.34, "HISS": 3.33, "HSE06, relaxed": 2.46}, "calculated_static_permittivity_in_the_correction": 13.8, "charges": [{"charge": "+2", "starting_structures": "26, of which 1 went to another place or bonding", "film's_change": {"furthest_move": "Zn by 1.39 Å", "move_over_0.5_Å": "4 Zn, 10 O, 2 In and 1 Al", "bonds_broken": "7 In–O and 6 Zn–O", "bonds_made": "3 In–O, 1 Al–O and 7 Zn–O"}, "atoms_within_3.5_Å_xyz": "O -1.42 0.93 0.94; Al -1.93 0.37 -0.64; O -1.65 -1.39 -0.83; O 1.52 -1.64 1.01; In 2.32 -0.69 -0.66; In -0.44 -2.41 0.58; In 0.46 1.86 1.67; O -1.10 1.43 -1.81; O 2.19 1.22 0.53; Zn -1.65 0.14 2.65; O -0.96 -1.73 2.42; O 2.11 0.61 -2.23; O 0.25 0.64 3.29; O -0.08 3.38 0.31; Al -0.67 3.11 -1.33", "formation_energy_eV": {"r²SCAN": 2.44, "HSE06": 2.47, "DD-PBE0": 3.31, "HISS": 3.53, "HSE06, relaxed": 2.54}, "of_which_the_images'_correction_in_r²SCAN_eV": 0.26}, {"charge": "+1", "starting_structures": "5, of which 5 gave electrons to the conduction band", "no_form": "r²SCAN found none here, and the hybrids weren't tried."}, {"charge": "0", "starting_structures": "78, of which 51 gave electrons to the conduction band, 8 went to another place or bonding and 14 were passed over, as undoing such a form left the glass itself lower", "trapped_electrons": {"of_the_highest_filled_level": "In with 4 O has 19% (and gains 0.68 e), In with 4 O has 13% (and gains 0.46 e)", "closest_of_those_metals": "In–In at 2.84 Å, against 2.97 in the perfect film"}, "film's_change": {"furthest_move": "Zn by 1.21 Å", "move_over_0.5_Å": "3 Zn and 3 O", "bonds_broken": "2 In–O and 3 Zn–O", "bonds_made": "1 Al–O and 4 Zn–O"}, "atoms_within_3.5_Å_xyz": "In -0.09 -2.01 0.45; Al -2.24 0.28 -0.73; In 0.86 1.59 1.58; In 2.08 -0.82 -0.93; O -1.16 1.22 -1.81; O -1.97 -1.46 -0.82; O -2.24 1.07 0.89; O 2.43 1.06 0.36; O -0.06 3.00 0.33; Zn -1.80 0.06 2.44; O -1.51 -1.83 2.00; O -0.07 0.65 3.04; O 1.42 -2.08 1.93; Al -0.64 2.85 -1.33", "trapped_electrons'_Kohn–Sham_level_eV": {"r²SCAN": -0.59, "HSE06": -1.14, "DD-PBE0": -1.96, "HISS": -1.64}, "formation_energy_eV": {"r²SCAN": 3.44, "HSE06": 3.22, "DD-PBE0": 3.28, "HISS": 3.64}, "a_lower_form_one_hop_away": {"hop": "the vacancy moves", "barrier_in_r²SCAN_eV": 1.62, "formation_energy_eV": {"r²SCAN": 3.27, "HSE06": 3.18, "DD-PBE0": 3.26, "HISS": 3.71, "HSE06, relaxed": 3.16}}}], "level_(+2/0)_from_the_conduction_edge_eV": {"r²SCAN": 0.5, "HSE06": 0.37, "DD-PBE0": -0.01, "HISS": 0.05}, "that_level_with_the_lower_forms_one_hop_away_eV": {"r²SCAN": 0.42, "HSE06": 0.35, "DD-PBE0": -0.03, "HISS": 0.09, "HSE06, relaxed": 0.31}, "stable_charge_at_the_conduction_edge,_before_any_hop": {"r²SCAN": "+2", "HSE06": "+2", "DD-PBE0": "0", "HISS": "+2"}, "those_methods_agree_on_it": false, "notes": ["At charge 0, relaxing in HSE06 led to another structure, with a move of 0.8 Å, so that has no value.", "At charge 0, r²SCAN's search found a way under 0.2 eV high on which it gives electrons to the conduction band.", "At charge 0, the first starts gave no form, so further ones moved metals or an O by 1 to 3 Å, and how fast this one arises is unknown.", "At charge 0, the film doesn't go back once the defect is undone, but in r²SCAN stays 0.25 eV over where it began."], "note_on_the_runs": "A run of rough relaxations has up to four, with the time of all and the steps of the longest.", "run_times": ["rough r²SCAN relaxations of a search, in our DFT code, 76 runs (153 to 154 atoms): 57 to 2,454 s each on 4 vCPUs (AMD EPYC, AMD EPYC 9755, Intel Xeon).", "relaxations with a learned potential, and not DFT, 2 runs (153 atoms): 8 to 10 s each on one shared H100.", "r²SCAN relaxation and single point, in our DFT code, 5 runs (153 to 154 atoms): 180 to 201 s each on 8 vCPUs (AMD EPYC, AMD EPYC 9755).", "single points in HSE06, DD-PBE0, HISS, with the search for lower states, in our DFT code, 3 runs (153 to 154 atoms): 35 to 38 s each on one H100.", "HSE06 relaxation and single point, in our DFT code, 3 runs (153 to 154 atoms): 20 to 26 s each on one H100.", "the molecule O₂ in each method, in our DFT code (2 atoms): 195 s on 8 vCPUs (AMD EPYC).", "r²SCAN force constants by finite differences, in our DFT code (154 atoms): 369 s on 8 vCPUs (Intel Xeon).", "single points in r²SCAN, HSE06, DD-PBE0, HISS, with the search for lower states, in our DFT code (154 atoms): 103 s on one H100.", "single points in HSE06, with the search for lower states, in our DFT code (154 atoms): 33 s on one H100."]}